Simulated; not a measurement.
{"formula": "HfP2O6F2", "space_group": "P-3m1", "property": "Seebeck coefficient against doping and temperature", "of": {"carriers": "holes"}, "method": {"name": "Boltzmann equation at a constant relaxation time, on r²SCAN's bands with spin–orbit coupling and without rVV10", "program": "The DFT code and BoltzTraP2 26.3.1", "known_error": "In our only tests with gaps over 1 eV in r²SCAN, on three oxides and TiCoSb, whose gaps reach 2.2 eV, it fell short of all 14 measured coefficients, typically by a third."}, "notes": ["BoltzTraP2 interpolated the bands from 54 k-points that symmetry leaves distinct, and misses further points near the edges by about 1 meV.", "Each mass is that of one parabolic band with as many holes and the same conductivity or Seebeck coefficient.", "While one sign of carrier conducts, the coefficient depends on how the relaxation time changes with energy, and not on its length. The second set of values has scattering in proportion to the density of states, which in doped crystals missed measurements by more, nearly always falling short, and sometimes had the wrong sign.", "The highest power factor is sought among the dopings of 10¹⁷ to 10²¹ per cm³ that give the coefficient the carriers' own sign, and leave the Fermi level within 0.5 eV of the gap.", "Doping only moves the Fermi level in the static crystal's bands, which is crude at 10²¹ per cm³. Phonon drag and polarons are left out, and whether the crystal can be so doped or so heated isn't calculated.", "The remaining notes are on the crystal's structure and ground state.", "The gap in r²SCAN+rVV10 is typically 20 to 30% too narrow, by our tests."], "caution": "Some of these results are doubtful; see the notes after them.", "values": {"net_doping_per_cm3": [1e+18, 1e+19, 1e+20, 1e+21], "seebeck_coefficient_microvolt_per_K": {"300 K": [653, 455, 258, 78], "600 K": [718, 519, 321, 128], "900 K": [754, 555, 357, 162]}, "seebeck_coefficient_with_scattering_by_density_of_states_microvolt_per_K": {"300 K": [620, 423, 232, 67], "600 K": [695, 497, 300, 108], "900 K": [728, 530, 331, 133]}, "seebeck_coefficient_by_axis_microvolt_per_K": {"a": {"300 K": [654, 456, 259, 78], "600 K": [718, 520, 322, 128], "900 K": [754, 556, 358, 162]}, "c": {"300 K": [580, 382, 185, 14], "600 K": [642, 444, 246, 56], "900 K": [695, 497, 300, 124]}}, "conductivity_over_relaxation_time_1e18_per_ohm_m_s": {"300 K": [0.011, 0.11, 1.1, 10], "600 K": [0.01, 0.1, 1.0, 9.5], "900 K": [0.009, 0.09, 0.9, 8.2]}, "conductivity_over_relaxation_time_by_axis_1e18_per_ohm_m_s": {"a": {"300 K": [0.017, 0.17, 1.7, 15], "600 K": [0.015, 0.15, 1.5, 14], "900 K": [0.013, 0.13, 1.3, 12]}, "c": {"300 K": [0.00049, 0.0048, 0.042, 0.15], "600 K": [0.00024, 0.0024, 0.022, 0.12], "900 K": [0.00015, 0.0015, 0.015, 0.097]}}, "fermi_level_below_the_valence_band_top_eV": {"300 K": [-0.13, -0.07, -0.01, 0.1], "600 K": [-0.32, -0.2, -0.08, 0.08], "900 K": [-0.52, -0.35, -0.16, 0.05]}, "conductivity_mass_in_electron_masses": {"300 K": [2.5, 2.5, 2.5, 2.7], "600 K": [2.7, 2.7, 2.7, 3.0], "900 K": [3.1, 3.1, 3.1, 3.4]}, "seebeck_mass_in_electron_masses": {"300 K": [3.4, 3.4, 3.4, 2.7], "600 K": [2.8, 2.8, 2.8, 2.5], "900 K": [2.5, 2.5, 2.5, 2.3]}, "highest_power_factor_over_relaxation_time_1e10_W_per_m_K2_s": {"300 K": 9.4, "600 K": 17, "900 K": 22}, "doping_at_that_power_factor_per_cm3": {"300 K": 3e+20, "600 K": 6e+20, "900 K": 8e+20}, "seebeck_coefficient_at_that_power_factor_microvolt_per_K": {"300 K": 167, "600 K": 175, "900 K": 181}, "gap_of_these_bands_eV": 5.46}, "structure": {"cell": {"a": 5.431, "c": 5.721}, "sites": [["Hf", "1a", 0, 0, 0], ["P", "2d", "1/3", "2/3", 0.275], ["O", "6i", 0.1788, 0.8212, 0.2051], ["F", "2d", "1/3", "2/3", 0.5457]], "relaxed_in": "r²SCAN+rVV10", "starting_structure": "a calculated one, made by putting other elements into a structure from the Materials Project or the Crystallography Open Database and relaxing it with the learned potential PET-OMat"}, "ground_state": {"method": "r²SCAN+rVV10", "program": "dft", "energy_above_hull_meV_per_atom": 0, "magnetic_order": "none"}, "notes_on_the_results": {"notes": ["The bands have a gap of 5.46 eV, against a gap of 5.49 eV without spin–orbit coupling.", "Within 0.3 eV of their top, the valence bands have maxima at Γ (one valley).", "The values without an axis are for grains of all orientations side by side. It can conduct under 5% as well along c as it does at best, so the coefficient there is of little use."]}, "run_times": {"this_property": ["r²SCAN single point, 2 runs (11 atoms): 6 s (72 k-points) and 9 s (336 k-points) on 4 vCPUs (AMD EPYC).", "r²SCAN single point with band energies, 2 runs (11 atoms, 72 k-points): 6 s (bands at 4 k-points) and 10 s (bands at 78 k-points) on 4 vCPUs (AMD EPYC).", "r²SCAN+SOC single point with band energies, 2 runs (11 atoms, 72 k-points): 8 s (bands at 32 k-points) and 11 s (bands at 42 k-points) on 16 vCPUs (AMD EPYC).", "BoltzTraP2, band interpolation and Boltzmann transport (11 atoms, 9 bands, 54 irreducible k-points): 4 s on 4 vCPUs (Intel Xeon).", "BoltzTraP2, band interpolation and search for valleys (11 atoms, 9 bands, 54 irreducible k-points): 2 s on 4 vCPUs (Intel Xeon).", "Together these used 7.5 vCPU-minutes."]}}